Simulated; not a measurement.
{"formula": "La3O3S", "space_group": "R-3", "property": "infrared spectrum", "method": {"name": "r²SCAN, from the harmonic vibrations at Γ and the Born charges", "program": "dft", "known_error": "In our tests of r²SCAN on 200 measured infrared and Raman lines of 41 crystals, half of the frequencies were within 1.6% and nine in ten within 7%, soft ones worst, but no intensity was compared with a measurement."}, "notes": ["By symmetry, the optical modes are 7Ag + 7Eg, seen in Raman spectra alone; and 6Au + 6Eu, seen in infrared spectra alone.", "Only a few kinds of bond are examined in naming a mode's motion, so it may also stretch others.", "The lines are at their harmonic, transverse frequencies. Stability away from Γ wasn't calculated. Intensities are areas, averaged over directions and for a mole of the formula as it's written. A relative one has the largest as 100, and is null where symmetry forbids the line. Brackets give the direction of the field that is absorbed. Only the main shares of the kinetic energy are given."], "caution": "Some of these results are doubtful; see the notes after them.", "values": {"infrared_active_lines": 12, "strongest_line_cm-1": 290, "its_intensity_km_per_mol": 1816, "total_intensity_km_per_mol": 6937, "highest_polar_longitudinal_frequency_cm-1": 494, "lines": [{"frequency_cm-1": 97, "symmetry": "Eg", "relative_intensity": null, "raman_active": true, "kinetic_energy": "La 98%"}, {"frequency_cm-1": 110, "symmetry": "Eg", "relative_intensity": null, "raman_active": true, "kinetic_energy": "La 98%"}, {"frequency_cm-1": 111, "symmetry": "Eu (⊥ c)", "relative_intensity": 0, "raman_active": false, "kinetic_energy": "La 98%"}, {"frequency_cm-1": 128, "symmetry": "Ag", "relative_intensity": null, "raman_active": true, "kinetic_energy": "La 96%"}, {"frequency_cm-1": 130, "symmetry": "Au (∥ c)", "relative_intensity": 0, "raman_active": false, "kinetic_energy": "La 98%"}, {"frequency_cm-1": 146, "symmetry": "Ag", "relative_intensity": null, "raman_active": true, "kinetic_energy": "La 100%"}, {"frequency_cm-1": 156, "symmetry": "Au (∥ c)", "relative_intensity": 0, "raman_active": false, "kinetic_energy": "La 99%"}, {"frequency_cm-1": 177, "symmetry": "Eu (⊥ c)", "relative_intensity": 7, "raman_active": false, "kinetic_energy": "La 89%"}, {"frequency_cm-1": 179, "symmetry": "Eg", "relative_intensity": null, "raman_active": true, "kinetic_energy": "La 90%"}, {"frequency_cm-1": 184, "symmetry": "Ag", "relative_intensity": null, "raman_active": true, "kinetic_energy": "La 96%"}, {"frequency_cm-1": 194, "symmetry": "Eu (⊥ c)", "relative_intensity": 44, "raman_active": false, "kinetic_energy": "S 81%, La 17%"}, {"frequency_cm-1": 205, "symmetry": "Eg", "relative_intensity": null, "raman_active": true, "kinetic_energy": "S 86%"}, {"frequency_cm-1": 222, "symmetry": "Au (∥ c)", "relative_intensity": 50, "raman_active": false, "kinetic_energy": "S 78%"}, {"frequency_cm-1": 225, "symmetry": "Ag", "relative_intensity": null, "raman_active": true, "kinetic_energy": "S 78%, O 21%"}, {"frequency_cm-1": 239, "symmetry": "Ag", "relative_intensity": null, "raman_active": true, "kinetic_energy": "O 75%, S 22%", "motion": "stretches La–O"}, {"frequency_cm-1": 243, "symmetry": "Au (∥ c)", "relative_intensity": 1, "raman_active": false, "kinetic_energy": "O 96%", "motion": "stretches La–O"}, {"frequency_cm-1": 277, "symmetry": "Eg", "relative_intensity": null, "raman_active": true, "kinetic_energy": "O 95%", "motion": "stretches La–O"}, {"frequency_cm-1": 279, "symmetry": "Eu (⊥ c)", "relative_intensity": 93, "raman_active": false, "kinetic_energy": "O 95%", "motion": "stretches La–O"}, {"frequency_cm-1": 290, "symmetry": "Eu (⊥ c)", "relative_intensity": 100, "raman_active": false, "kinetic_energy": "O 92%", "motion": "stretches La–O"}, {"frequency_cm-1": 337, "symmetry": "Eg", "relative_intensity": null, "raman_active": true, "kinetic_energy": "O 98%", "motion": "stretches La–O"}, {"frequency_cm-1": 355, "symmetry": "Au (∥ c)", "relative_intensity": 4, "raman_active": false, "kinetic_energy": "O 100%", "motion": "stretches La–O"}, {"frequency_cm-1": 367, "symmetry": "Ag", "relative_intensity": null, "raman_active": true, "kinetic_energy": "O 99%", "motion": "stretches La–O"}, {"frequency_cm-1": 378, "symmetry": "Ag", "relative_intensity": null, "raman_active": true, "kinetic_energy": "O 97%", "motion": "stretches La–O"}, {"frequency_cm-1": 380, "symmetry": "Au (∥ c)", "relative_intensity": 80, "raman_active": false, "kinetic_energy": "O 82%", "motion": "stretches La–O"}, {"frequency_cm-1": 432, "symmetry": "Eu (⊥ c)", "relative_intensity": 1, "raman_active": false, "kinetic_energy": "O 98%", "motion": "stretches La–O"}, {"frequency_cm-1": 443, "symmetry": "Eg", "relative_intensity": null, "raman_active": true, "kinetic_energy": "O 96%", "motion": "stretches La–O"}]}, "structure": {"cell": {"a": 7.016, "c": 20.788}, "sites": [["La", "18f", 0.0003, 0.3334, 0.26], ["O", "18f", 0.0007, 0.6684, 0.6235], ["S", "6c", 0, 0, 0.1667]], "relaxed_in": "r²SCAN", "starting_structure": "a calculated one from the Alexandria database"}, "ground_state": {"method": "r²SCAN", "program": "dft", "energy_above_hull_meV_per_atom": 20, "magnetic_order": "none"}, "notes_on_the_results": {"notes": ["The second strongest line, at 279 cm⁻¹, is 93% as strong as the strongest, so a small error could make them change places.", "The Born charges, as means over directions and each element's atoms, are 3.94 for La, −3.10 for O and −2.53 for S.", "The remaining notes are on the crystal's structure and ground state.", "In r²SCAN, a gap as narrow as this crystal's is often half the real one, or less."]}, "run_times": {"this_property": ["r²SCAN DFPT Γ-point phonons, permittivity and Born charges with their ground state (14 atoms, 162 k-points, further k-points of its own for the field's response): 74 s on 16 vCPUs (AMD EPYC)."]}}